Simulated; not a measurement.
{"formula": "GeO2", "space_group": "P4_12_12", "property": "point defect", "of": {"defect": "N on O's site"}, "method": {"name": "HSE06 supercell at one k-point, with the atoms held where r²SCAN left them after a search in PBEsol, and corrected for its size", "program": "VASP 6.6.1, with our DFT code for the band gap and the permittivities, and pydefect 0.10.1 for the correction"}, "notes": ["Charges from +1 to −1 were calculated, in a supercell of 48 atoms whose images lie 10.0 Å apart. There, at one mean-value k-point, away from Γ, VASP relaxed eleven defect structures with PBEsol, and then, with r²SCAN, the best at each charge that the defect held. A relaxation stops, often at its first step in the second functional, once it is predicted to gain under 4 meV more in the first or 8 meV in the second, and that gain is counted. One that runs out of steps may have up to 50 meV left. The size correction (after Kumagai and Oba) uses a static permittivity of 4.7 to 5.7 by axis.", "Each charge's spin was chosen at a k-point that splits degenerate levels, and in PBEsol unless another came close there, so a higher one may be the true one. Only the nearest neighbours are listed, so longer bonds may be left out.", "The remaining notes are on the crystal's structure and ground state.", "The gap in r²SCAN is typically 20 to 30% too narrow, by our tests."], "caution": "Some of these results are doubtful; see the notes after them.", "structure": {"cell": {"a": 4.98, "c": 7.11}, "sites": [["Ge", "4a", 0.1742, 0.1742, 0], ["O", "8b", 0.1671, 0.7742, 0.4573]], "relaxed_in": "r²SCAN", "starting_structure": "a calculated one from the Materials Project"}, "values": {"host_band_gap_eV": 5.45, "stable_charges": [1, 0, -1], "transition_levels": [{"charges": "+1/0", "above_valence_band_eV": 1.23, "below_conduction_band_eV": 4.22}, {"charges": "0/-1", "above_valence_band_eV": 3.5, "below_conduction_band_eV": 1.95}]}, "ground_state": {"method": "r²SCAN", "program": "our DFT code", "energy_above_hull_meV_per_atom": 72, "magnetic_order": "none"}, "notes_on_the_results": {"notes": ["VASP then ran HSE06 on three of the defect's structures and on the perfect cell, with the atoms held. Those are the states that were stable in r²SCAN or might become so, and the hybrid hasn't tested any other charge. The valence-band top is the perfect cell's highest level, moved by r²SCAN's step from its k-point to the true top, and the gap of 5.4 eV is HSE06's by our DFT code.", "As the Fermi level rises through the gap, the defect's charge goes from +1 to 0, then −1. (+1/0) lies 1.23 eV above the valence-band top and 4.22 eV below the conduction-band bottom. (0/−1) lies 3.50 eV above the valence-band top and 1.95 eV below the conduction-band bottom.", "Counting from the valence-band top, the study from r²SCAN's energies, in the same gap, has (+1/0) at 1.24 eV; (0/−1) at 3.47 eV.", "At a charge of −1, it has 2 Ge at 1.75 Å, where O had 2 Ge at 1.75 Å. At a charge of 0, with one unpaired electron and 89% of the atoms' spin on one N, it has 2 Ge at 1.84 Å, where O had 2 Ge at 1.75 Å. At a charge of +1, with two unpaired electrons and 86% of the atoms' spin on one N, it has 2 Ge at 1.94 Å, where O had 2 Ge at 1.75 Å.", "HSE06 often makes so wide a gap too narrow, by a few tenths of an eV or, in the widest, by over 2 eV, so levels may lie further from one edge or both than is given, and one just inside the true gap may be missed.", "The remaining notes are on the crystal's structure and ground state.", "The crystal lies 72 meV per atom above another structure of this formula, one from the Materials Project in space group P4_2/mnm."], "on_the_method": {"known_error": "Only two deep acceptors' levels were checked, which were 0.06 and 0.13 eV deeper than measured."}}, "run_times": {"this_property": ["Our DFT code, r²SCAN single point (12 atoms, 64 k-points): 4 s on 4 vCPUs (AMD EPYC 9R45).", "Our DFT code, HSE06 single point (12 atoms, 32 k-points): 11 s on 16 vCPUs (AMD EPYC).", "Our DFT code, r²SCAN single point with band energies (12 atoms, 108 k-points, bands at 4 k-points): 6 s on 4 vCPUs (Intel Xeon 6975P-C).", "Our DFT code, r²SCAN DFPT Γ-point phonons, permittivity and Born charges with their ground state (12 atoms, 64 k-points, further k-points of its own for the field's response): 24 s on 16 vCPUs (AMD EPYC).", "pydefect, finite-size charge corrections, 12 runs: 2 to 3 s each on 4 vCPUs (AMD EPYC), summing to 28 s.", "Its runs, timed or not, include those on the perfect crystal, and the semilocal search for the defect's structures."]}}